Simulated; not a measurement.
{"formula": "CuSiO3·H2O", "space_group": "R-3", "property": "the elastic constants, and the bulk, shear and Young's moduli", "method": {"name": "small strains, starting from the crystal as relaxed in vdW-DF-cx", "program": "VASP 6.6.1", "run_in": "vdW-DF-cx", "as_run": ["VASP strained the relaxed crystal, in vdW-DF-cx."], "in_general": "The cell is strained slightly along each independent direction, its atoms are relaxed, and the elastic constants are read from the stresses, in the ground state's own method and magnetic order. The moduli are Hill's means for a dense polycrystal at 0 K. They say how a perfect crystal gives at first, and nothing of when it yields or breaks. Our DFT code, VASP or ABINIT gives the forces and stresses, and our own scripts fit the constants to them. Outside our DFT code they also relax the atoms, and they correct VASP's stress for its cutoff."}, "notes": ["VASP strained the relaxed crystal, in vdW-DF-cx."], "structure": {"cell": {"a": 14.615, "c": 7.771}, "sites": [["Cu", "18f", 0.0025, 0.4051, 0.4341], ["H", "18f", 0.0276, 0.1516, 0.9604], ["H", "18f", 0.0613, 0.8874, 0.1916], ["Si", "18f", 0.0421, 0.8244, 0.5417], ["O", "18f", 0.0212, 0.7192, 0.4346], ["O", "18f", 0.0461, 0.8649, 0.0702], ["O", "18f", 0.0655, 0.5574, 0.3836], ["O", "18f", 0.0714, 0.1805, 0.4147]], "relaxed_in": "vdW-DF-cx", "starting_structure": "a measured one from the Crystallography Open Database"}, "values": {"bulk_modulus_in_GPa": 90, "shear_modulus_in_GPa": 40, "Young's_modulus_in_GPa": 104}, "notes_on_the_results": {"notes": ["Elastic constants in GPa (atoms relaxed under strains of about 1%, x along a and y in the plane of a and b, averaged over magnetic domains): C₁₁ = 147, C₁₂ = 68.0, C₁₃ = 56.4, C₃₃ = 159, C₄₄ = 38.7, C₁₄ = 10.6, C₁₅ = 4.9.", "A polycrystal, by Hill's mean: bulk modulus 90.4 GPa, shear modulus 39.6 GPa, Young's modulus 104 GPa, Poisson's ratio 0.31."]}, "run_times": {"this_calculation": ["The learned potential PET-OMat, finite-difference Hessian to precondition DFT's relaxation, 13 runs (48 atoms): 27 to 42 s each on 4 vCPUs (AMD EPYC), summing to 7.2 min.", "VASP, vdW-DF-cx relaxation in a fixed cell for the elastic constants, 13 runs (48 atoms, 150 k-points, spin-polarised): from 52 min (1 step) to 2.8 h (3 steps) on 32 vCPUs, summing to 28 h.", "VASP, vdW-DF-cx single point for the elastic constants (48 atoms, 150 k-points, spin-polarised): 57 min on 32 vCPUs (AMD EPYC).", "Together these used 913 vCPU-hours."]}}